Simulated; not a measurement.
{"formula": "ScHfTaO6", "space_group": "P4_2nm", "property": "second-order optical susceptibility", "method": {"name": "r²SCAN perturbation theory to third order, for the electrons at low frequency with the ions held", "program": "The DFT code, with our own scripts for the figures over directions", "known_error": "In our tests on 17 crystals with gaps over 1.5 eV in r²SCAN, a main entry was typically 15% from the one measured with infrared light and at worst 3 times it, in NaNO₂, and small entries were far rougher."}, "notes": ["The response has local fields but no excitons, and keeps r²SCAN's own gap, which is about 4.0 eV on its k-mesh, though a mesh can miss the band edges.", "d is half of χ⁽²⁾, in Voigt's notation with x, y and z along a, b and c. Symmetry, and Kleinman's at low frequency, gives the entries that aren't listed, and all change sign in the inverted crystal.", "A powder's d is Kurtz and Perry's root mean square over orientations, which ignores phase matching. The largest d is a size, without its sign.", "Miller's ratio is the powder's d over the cube of the mean linear susceptibility.", "The values leave out spin–orbit coupling.", "The remaining notes are on the crystal's structure and ground state.", "In a wide-gap oxide of Ti, V, Nb, Ta, Mo or W, the gap in r²SCAN is typically 0 to 15% below the measured edge of absorption, by our tests."], "values": {"powder_d_pm_per_V": 0.64, "largest_d_with_pump_and_harmonic_polarised_alike_pm_per_V": 0.68, "light_polarised_for_that_d": "at θ = 60° from z, at any φ", "d_pm_per_V": {"d31": 0.67, "d33": -0.64}, "refractive_indices_for_light_polarised": {"across c": 2.12, "along c": 2.239}, "miller_ratio_pm_per_V": 0.013}, "structure": {"cell": {"a": 4.789, "c": 9.481}, "sites": [["Sc", "2a", 0, 0, 0], ["Hf", "2a", 0, 0, 0.3329], ["Ta", "2a", 0, 0, 0.6671], ["O", "4c", 0.1904, 0.1904, 0.5073], ["O", "4c", 0.1931, 0.1931, 0.8248], ["O", "4c", 0.2046, 0.2046, 0.1698]], "relaxed_in": "r²SCAN", "starting_structure": "a calculated one from the Alexandria database"}, "ground_state": {"method": "r²SCAN", "program": "dft", "energy_above_hull_meV_per_atom": 29, "magnetic_order": "none"}, "run_times": {"this_property": ["r²SCAN DFPT Raman tensors and χ⁽²⁾ with their ground state (18 atoms, 32 k-points, 108-point k-mesh for the density and further k-points of its own for the field's response): 3.9 min on 16 vCPUs (Intel Xeon)."]}}